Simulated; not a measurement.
{"formula": "C13H7Cl2FO2", "space_group": "P2_1", "property": "effective masses", "method": {"name": "r²SCAN+rVV10 without spin–orbit coupling or phonons, as the bare bands' conductivity masses, averaged over each edge's carriers at 300 K", "program": "The DFT code and BoltzTraP2 26.3.1"}, "notes": ["A carrier's mass is the harmonic mean over directions.", "The distance to the next band is the least at one k-point, among the states within 0.1 eV of the edge.", "A density-of-states mass gives the effective density of states at 300 K, and can lie under the conductivity mass where a band isn't parabolic.", "Values are capped at 50 mₑ. A heavier mass is only rough, and the interpolation's noise can make it far too light.", "Coordinates of k are in the reciprocal axes of the conventional cell.", "The remaining notes are on the crystal's structure and ground state.", "In a crystal of molecules, the gap in r²SCAN+rVV10 was typically 35 to 45% narrower than by G₀W₀ in our tests."], "structure": {"cell": {"a": 12.045, "b": 3.777, "c": 12.661, "beta": 104.29}, "sites": [["C", "2a", 0.0591, 0, 0.2862], ["C", "2a", 0.1097, 0.665, 0.1284], ["C", "2a", 0.1349, 0.4736, 0.6063], ["C", "2a", 0.1364, 0.5505, 0.7137], ["C", "2a", 0.1397, 0.855, 0.226], ["C", "2a", 0.189, 0.5649, 0.0716], ["C", "2a", 0.2267, 0.5809, 0.5659], ["C", "2a", 0.2267, 0.7302, 0.7812], ["C", "2a", 0.2563, 0.9291, 0.2679], ["C", "2a", 0.3031, 0.6483, 0.116], ["C", "2a", 0.3179, 0.7573, 0.6339], ["C", "2a", 0.3194, 0.8335, 0.7414], ["C", "2a", 0.3384, 0.8271, 0.2147], ["H", "2a", 0.0651, 0.3269, 0.5547], ["H", "2a", 0.1612, 0.4186, -0.0038], ["H", "2a", 0.2271, 0.5216, 0.4825], ["H", "2a", 0.2243, 0.7907, 0.8642], ["H", "2a", 0.2812, 0.0739, 0.344], ["H", "2a", 0.3904, 0.9758, 0.793], ["H", "2a", 0.428, 0.887, 0.2487], ["O", "2a", 0.0516, 0.4254, 0.762], ["O", "2a", 0.089, 0.1784, 0.3674], ["Cl", "2a", 0.4036, 0.515, 0.0474], ["Cl", "2a", 0.432, 0.8909, 0.5816], ["F", "2a", -0.0011, 0.0643, 0.9139]], "relaxed_in": "r²SCAN+rVV10", "starting_structure": "a measured one from the Crystallography Open Database"}, "values": {"electron_mass_mₑ": 5.5, "electron_masses_by_direction_mₑ": {"along b": 2.2, "at 7° from a": 13, "at 7° from the normal to the ab plane": "over 50"}, "electron_density_of_states_mass_mₑ": 5.2, "effective_density_of_conduction_states_at_300_K_per_cm3": 3e+20, "conduction_bottom_at": "zone-boundary point k = (0.5, 0, −0.5)", "distance_to_the_next_conduction_band_eV": 0.01, "hole_mass_mₑ": 22, "hole_masses_by_direction_mₑ": {"along b": 8.4, "at 4° from a": "over 50", "at 4° from the normal to the ab plane": "over 50"}, "hole_density_of_states_mass_mₑ": 9.7, "effective_density_of_valence_states_at_300_K_per_cm3": 7.6e+20, "valence_top_at": "zone-boundary point k = (0.5, 0, 0)", "distance_to_the_next_valence_band_eV": 0.06}, "ground_state": {"method": "r²SCAN+rVV10", "program": "dft", "energy_above_hull_meV_per_atom": 281, "magnetic_order": "none"}, "notes_on_the_results": {"notes": ["Electrons, whose edge lies at the zone-boundary point k = (0.5, 0, −0.5): 2.17 mₑ along b, 12.8 at 7° from a and 140 at 7° from the normal to the ab plane, with a harmonic mean of 5.50. Their density-of-states mass, with all bands and valleys, is 5.21 mₑ. At the edge's own wavevector, the next band lies 0.09 eV higher. Among the states within 0.1 eV of the edge, that vertical distance falls to about 0.01 eV.", "The valence band comes within 0.02 eV of its top at the zone-boundary point k = (0.5, 0, −0.5) too.", "Holes, whose edge lies at the zone-boundary point k = (0.5, 0, 0): 8.37 mₑ along b, 67 at 4° from a and 1000 at 4° from the normal to the ab plane, with a harmonic mean of 22.2. Their band comes within 0.02 eV of that edge at the zone-boundary point k = (0.5, 0, −0.5), where the gap counts as direct. Their density-of-states mass, with all bands and valleys, is 9.73 mₑ. At the edge's own wavevector, the next band lies 0.11 eV lower. Among the states within 0.1 eV of the edge, that vertical distance falls to about 0.06 eV.", "The remaining notes are on the crystal's structure and ground state.", "Its volume ends 5% smaller than in the measured structure from which it began. The calculation leaves out thermal and zero-point expansion."], "on_the_method": {"known_error": "We have no test on crystals of molecules or on bands as narrow as its electrons' and holes', whose masses depend strongly on the functional, and whose real carriers often hop as small polarons."}}, "run_times": {"this_property": ["r²SCAN+rVV10 single point with band energies, 4 runs (50 atoms, 18 k-points): from 42 s (bands at 35 k-points) to 99 s (bands at 320 k-points) on 16 vCPUs, summing to 4.1 min.", "BoltzTraP2, band interpolation and Boltzmann transport (50 atoms, 4 bands, 101 irreducible k-points): 2 s on 4 vCPUs (AMD EPYC).", "Together these used 66 vCPU-minutes."]}}